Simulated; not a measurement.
{"formula": "BaVF5", "space_group": "C2/c", "property": "electric field gradients and quadrupole couplings", "method": {"name": "r²SCAN+U (U = 1 eV on V)", "program": "dft", "known_error": "In our tests on 74 crystals, none a known magnet or with a U, 83 quadrupole couplings lay typically 10% from the measured ones, but small ones can be far off, and in four salts with nearly degenerate d orbitals Fe's Mössbauer splittings were mostly 1.6 to 3 times too large."}, "notes": ["The gradients are for atoms at rest. Vzz is the tensor's principal value of largest size. A coupling is the size of eQVzz/h, for the isotope's tabulated quadrupole moment Q (Stone, IAEA, INDC(NDS)-0833, 2021). A site's number counts its element's sites in the structure's order.", "The gradients are those of the magnetic state, whose order, uneven filling of the orbitals or slight distortion can give a site a gradient or an asymmetry that the structure's symmetry forbids. Where it makes a site's atoms differ, the largest is given. An NQR line leaves out the hyperfine field of that order, which would split it.", "The remaining notes are on the crystal's structure and ground state.", "In our tests on five chlorides and bromides, the gap in r²SCAN with a U was up to 1.5 eV too narrow. We have tested no fluoride, whose gap may be several eV too narrow.", "r²SCAN+U can choose the wrong magnetic order, or give one to a crystal that really has none."], "caution": "Some of these results are doubtful; see the notes after them.", "structure": {"cell": {"a": 9.72, "b": 7.038, "c": 8.095, "beta": 114.36}, "sites": [["Ba", "4e", 0, 0.449, 0.25], ["V", "4a", 0, 0, 0], ["F", "4e", 0, 0.06, 0.25], ["F", "8f", 0.0132, 0.2714, 0.9709], ["F", "8f", 0.2124, 0.0193, 0.6071]], "relaxed_in": "r²SCAN+U (U = 1 eV on V)", "starting_structure": "a calculated one from the Alexandria database"}, "values": {"sites": {"Ba": {"Vzz_1e21_V_per_m2": 2.05, "asymmetry": 0.89, "isotope": "137Ba", "quadrupole_coupling_size_MHz": 11.7, "highest_NQR_line_MHz": 6.58}, "V": {"Vzz_1e21_V_per_m2": 5.62, "asymmetry": 0.96, "Vzz_axis": "towards a neighbouring F", "isotope": "51V", "quadrupole_coupling_size_MHz": 7.06, "highest_NQR_line_MHz": 1.36}, "F1": {"Vzz_1e21_V_per_m2": 9.75, "asymmetry": 0.37}, "F2": {"Vzz_1e21_V_per_m2": 6.17, "asymmetry": 0.04}, "F3": {"Vzz_1e21_V_per_m2": 6.24, "asymmetry": 0.54}}}, "ground_state": {"method": "r²SCAN+U", "program": "dft", "energy_above_hull_meV_per_atom": 62, "magnetic_order": "antiferromagnetic"}, "notes_on_the_results": {"notes": ["By Löwdin's projections, V's d orbitals hold 3.07 electrons, and dxy + dx²−y² − (dxz + dyz)/2 − dz² is +0.38, with z along the axis of Vzz. These counts move charge from anions to cations, so they compare only between sites with like neighbours, and to about 0.03 electron. A positive imbalance makes Vzz more positive, but uneven p orbitals, which aren't counted, often outweigh it.", "Where the asymmetry is near 1, Vzz's sign and axis say little.", "The remaining notes are on the crystal's structure and ground state.", "The crystal lies 62 meV per atom above another structure of this formula, one built by analogy with a form of BaMnF₅, in space group P2_12_12_1.", "The electrons with a U may settle in several states, and this is the lowest that a search found in this cell."]}, "run_times": {"this_property": ["r²SCAN+U single point with electric field gradients (14 atoms, 144 k-points, spin-polarised): 36 s on 16 vCPUs (AMD EPYC).", "r²SCAN+U single point (14 atoms, 144 k-points, spin-polarised): 59 s on 16 vCPUs (AMD EPYC).", "Together these used 25 vCPU-minutes."]}}